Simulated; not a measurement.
{"formula": "Ba2Ir3Sn5", "space_group": "Ibam", "property": "relaxed structure and formation energy", "method": {"name": "r²SCAN", "program": "our DFT code", "known_error": "On alloys and other crystals with few anions or none in our tests, it missed measured formation enthalpies by 0.05 eV per atom and volumes by 1.5% on average. Its competing phases and elements may have used any of our builds. Put on one zero, their energies agreed within 0.13 meV per atom in nine of ten, but about one magnetic run in fifty ended in another state."}, "notes": ["A learned potential took the relaxation's first steps, and DFT finished it. No distortion of lower symmetry was looked for, except any that an order of spins or orbitals brings, so the crystal may be unstable against one.", "The values with spin–orbit coupling rest on a further run, with no atom moved. All the others leave it out. In our tests on six compounds, our DFT code and VASP differed by 0.01 eV per atom on average in the coupling's effect on the formation energy.", "The hull is built from a list of measured and predicted phases of these elements, in the same method. Most of those were relaxed by a learned potential and then loosely by DFT, which in a few left the potential's cell as it was.", "In our tests the cohesive energies of 22 transition metals missed by 0.4 eV per atom on average, and a compound carries its elements' errors in proportion.", "The states at the Fermi level are averaged over about 0.1 eV.", "A label such as Ir1 counts that element's sites, in the structure's order.", "The formation energy is relative to bcc Ba, fcc Ir and grey Sn.", "Our list of phases has no other structure of this formula, so none was compared.", "r²SCAN puts grey tin, the reference for Sn, about 0.1 eV per atom too far below white tin, the metal (against the real difference in Mehl et al., arXiv:2010.07168). So a metal's formation energy can be about 0.1 eV too high for each Sn atom, as our fit to measured intermetallics also finds, with a wide scatter. That changes its energy above the hull only where elemental Sn is a competing phase."], "values": {"formation_energy_eV_per_atom": -0.506, "energy_above_hull_meV_per_atom": 45, "cohesive_energy_eV_per_atom": 4.68, "band_gap_eV": 0.0, "states_at_fermi_level_per_eV_per_atom": 0.46, "unenhanced_sommerfeld_coefficient_mJ_per_K2_per_mol_of_atoms": 1.09, "density_g_per_cm3": 9.85, "volume_Å3_per_atom": 24.37, "magnetic_order": "none", "formation_energy_with_spin_orbit_eV_per_atom": -0.494, "band_gap_with_spin_orbit_eV": 0.0, "states_at_fermi_level_with_spin_orbit_per_eV_per_atom": 0.48, "dimensions_of_bonding": 3, "is_polar": false, "nearest_neighbours_Å": {"Ir–Sn": 2.67, "Ba–Sn": 3.33}, "neighbours": {"Ba": "10 Sn at 3.33 to 3.69 Å and 3 Ir (1 at 3.51 and 2 at 3.55 Å)", "Ir1": "6 Sn (4 at 2.71 and 2 at 3.13 Å) and 2 Ir at 3.26 Å", "Ir2": "5 Sn (1 at 2.67, 2 at 2.69 and 2 at 2.72 Å) and 3 Ba (1 at 3.51 and 2 at 3.55 Å)", "Sn1": "4 Ir at 2.72 Å, 4 Sn (2 at 3.26 and 2 at 3.55 Å) and 4 Ba at 3.59 Å", "Sn2": "3 Ir (2 at 2.69 and 1 at 3.13 Å, the nearest two 99° apart), 5 Sn (2 at 3.04, 2 at 3.26 and 1 at 3.55 Å) and 4 Ba (2 at 3.53 and 2 at 3.62 Å)", "Sn3": "3 Ir (1 at 2.67 and 2 at 2.71 Å), 2 Sn at 3.04 Å and 4 Ba (1 at 3.33, 2 at 3.53 and 1 at 3.69 Å)"}, "lowest_mixture_of_other_formulas": [{"formula": "Ba2Ir4Sn5", "space_group": "Cmcm", "share_of_atoms": 0.55, "formation_energy_eV_per_atom": -0.516, "structure_is_by_analogy": true}, {"formula": "BaIrSn3", "space_group": "I4mm", "share_of_atoms": 0.25, "formation_energy_eV_per_atom": -0.582, "structure_is_by_analogy": true}, {"formula": "BaIrSn2", "space_group": "Cmcm", "share_of_atoms": 0.2, "formation_energy_eV_per_atom": -0.611, "structure_is_by_analogy": true}], "energy_above_that_mixture_meV_per_atom": 45}, "structure": {"cell": {"a": 11.171, "b": 13.365, "c": 6.528}, "sites": [["Ba", "8j", 0.2344, 0.3622, 0], ["Ir", "4a", 0, 0, 0.25], ["Ir", "8j", 0.1092, 0.6345, 0], ["Sn", "4b", 0.5, 0, 0.25], ["Sn", "8g", 0, 0.2343, 0.25], ["Sn", "8j", 0.157, 0.094, 0]], "relaxed_in": "r²SCAN", "before_relaxation": {"source": "a calculated one from the Alexandria database", "space_group": "Ibam", "cell": {"a": 11.236, "b": 13.472, "c": 6.574}, "sites": [["Ba", "8j", 0.234, 0.3616, 0], ["Ir", "4a", 0, 0, 0.25], ["Ir", "8j", 0.1089, 0.6346, 0], ["Sn", "4b", 0.5, 0, 0.25], ["Sn", "8g", 0, 0.2335, 0.25], ["Sn", "8j", 0.158, 0.0934, 0]]}}, "notes_on_the_results": {"notes": ["The relaxed crystal is itself among the listed phases, one from Alexandria.", "No lower state came from starting with parallel or opposed spins."]}, "run_times": {"relaxation_and_ground_state": ["The learned potential PET-MAD, first guess at the structure, which DFT may not use (20 atoms): 13 s on 4 vCPUs (Intel Xeon).", "Our DFT code, r²SCAN single point, 2 runs (20 atoms): 47 s (24 k-points, spin-polarised) and 71 s (80 k-points, light settings) on 4 vCPUs (Intel Xeon).", "Our DFT code, r²SCAN single point, 9 runs: from 7 s (20 atoms, 96 k-points, light settings) to 2.4 min (40 atoms, 48 k-points, spin-polarised, light settings) on 16 vCPUs, summing to 5.6 min.", "Our DFT code, r²SCAN relaxation (20 atoms, 96 k-points, 6 steps): 23 s on 16 vCPUs (AMD EPYC).", "Our DFT code, r²SCAN single point with band energies (20 atoms, 96 k-points, bands at 108 k-points): 31 s on 16 vCPUs (AMD EPYC).", "Our DFT code, r²SCAN single point with density of states (20 atoms, 45 k-points, 360-point k-mesh for the density of states): 24 s on 16 vCPUs (AMD EPYC).", "Our DFT code, r²SCAN+SOC single point with density of states (20 atoms, 45 k-points, 360-point k-mesh for the density of states): 72 s on 16 vCPUs (AMD EPYC).", "Together these used 2.3 vCPU-hours."]}}